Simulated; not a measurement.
{"formula": "Ca6BiO8", "space_group": "Fm-3m", "property": "optical response and colour of a metal", "method": {"name": "r²SCAN", "program": "dft", "known_error": "In our tests on 21 metals, its reflectance near 633 nm missed the measured one by 4 percentage points in the median, but by 19 to 28 in copper, TiN and AuAl₂, and in an earlier test by 38 in VN."}, "notes": ["The spectrum is that of independent particles, without local fields or spin–orbit coupling. The free electrons' damping isn't calculated, but taken as 0.1 eV. The transitions between bands are smeared by 0.1 eV, and their lifetimes, which would smooth peaks and dips, are left out.", "A reflectance is a flat surface's at normal incidence, and the colour is that of its mirror reflection in daylight. They and ε are means over polarisations. The film is free-standing and has that mean ε, and the sunlight is AM1.5G. The sphere is far smaller than the wavelength, and a value for a range is a mean over photon energy.", "These are the figures of the magnetic order that is given, and can change much with that order. The plasma energy and colour can be far off if the moments are false.", "The lowest plasmon is taken as the first energy at which ε₁ rises through zero with an ε₂ under 2, or under 5 if that zero is sharp. The strongest peak of energy loss can lie far higher.", "The remaining notes are on the crystal's structure and ground state.", "Without a U, r²SCAN can turn an insulating oxide or halide with moments into a metal.", "r²SCAN can give a metal moments that are too large, or that the real one lacks, and can choose the wrong order."], "caution": "The crystal's structure or ground state is in some doubt; see the notes after the results.", "values": {"unscreened_plasma_energy_of_free_electrons_eV": 1.42, "lowest_plasmon_eV": 0.71, "interband_onset_eV": 2.91, "width_of_clear_window_above_plasmon_eV": 2.2, "reflectance_percent": {"450 nm": 14, "550 nm": 11, "633 nm": 10, "650 nm": 10}, "permittivity_at_633_nm": {"ε1": 3.7, "ε2": 0.03}, "interband_ε2": {"0.5 eV": 0.0, "0.75 eV": 0.0, "1 eV": 0.0, "1.25 eV": 0.0, "1.5 eV": 0.0, "2 eV": 0.0, "3 eV": 1.4, "5 eV": 1.1}, "colour_CIELAB": {"L*": 40, "a*": 0, "b*": -7, "C*": 7}, "sunlight_absorbed_by_an_opaque_piece_percent": 89, "daylight_through_a_10_nm_film_percent": 97, "absorption_of_a_small_sphere_in_water_um2_per_um3": {"400 to 700 nm": 1.6, "700 to 1350 nm": 0.36}, "mean_interband_ε2_from_800_to_2500_nm": 0.0}, "structure": {"cell": {"a": 9.632}, "sites": [["Ca", "24d", 0, 0.25, 0.25], ["Bi", "4a", 0, 0, 0], ["O", "8c", 0.25, 0.25, 0.25], ["O", "24e", 0.2325, 0, 0]], "relaxed_in": "r²SCAN", "starting_structure": "a calculated one from the Alexandria database"}, "ground_state": {"method": "r²SCAN", "program": "dft", "energy_above_hull_meV_per_atom": 51, "magnetic_order": "ferromagnetic", "kind_of_order_is_decided_in_this_method": false}, "notes_on_the_results": {"notes": ["With the transitions between bands, the lowest plasmon lies at 0.71 eV, where the mean ε₁ rises through zero and ε₂, with the free electrons' part, is 0.55.", "Up to 8 eV, the mean ε₂ of the transitions between bands has 5 peaks, of which the lowest in energy and the most prominent are 1.6 at 3.1 eV, 1.7 at 4.2 eV, 3.6 at 5.4 eV and 6.5 at 7.4 eV. It first reaches 1 at 2.91 eV. It stays under 1 from the plasmon up to 2.91 eV, which is a clear window of 2.20 eV.", "Between 0.5 and 5 eV, a small sphere of it in water absorbs with its most prominent peak at 0.52 eV, where its cross-section for each volume is 39 μm² per μm³ and ε is −3.3 + 1.4i. The sphere's plasmon needs ε₁ near −3.5 and a small ε₂.", "The remaining notes are on the crystal's structure and ground state.", "The magnetic order is undecided, since the lowest states are too close to rank with confidence.", "The ground state's Fermi level lies about 1.1 eV above a gap of about 1.3 eV, with 1 electron between them for every 15 atoms, and about 0.4 eV below a gap of about 2.3 eV, with 1 hole between them for every 15 atoms.", "By the formula's charges, its Bi has a partly filled s shell, so in the real crystal those ions may split into two valences, and have no moments. In our tests the lowest forms of BaBiO₃, SrBiO₃ and BiO₂ had two Bi sites and no moments."]}, "run_times": {"this_property": ["r²SCAN single point with independent-particle optics (15 atoms, 432 k-points, 99 empty bands, spin-polarised): 16 min on 4 vCPUs (AMD EPYC)."]}}